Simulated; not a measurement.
{"formula": "Hf6NiTe2", "space_group": "P-62m", "property": "Bader charges", "method": {"name": "r²SCAN, with Bader's analysis of the density", "program": "our DFT code", "known_error": "In our tests on over 100 crystals, our DFT code's and VASP's mean charges of an element differed by 0.01 e in the median, and by about 0.3 e at most, in perchlorates, where our DFT code's match a calculation with all the electrons."}, "notes": ["Sites are numbered by element in the order of the structure's list, and are given only where an element's atoms differ by 0.05 e or more.", "A Bader charge is not an oxidation state: in a salt it's usually smaller, and in an alloy it also counts how the atoms share the space.", "Our own script averages the atoms' charges, and gives any maximum of the density on a bond between two like atoms of a non-metal or metalloid to those atoms.", "Electrons between the atoms, as in an electride, count as an atom's unless the density has a maximum there.", "The values leave out spin–orbit coupling."], "structure": {"cell": {"a": 7.609, "c": 3.662}, "sites": [["Hf", "3f", 0.4029, 0, 0], ["Hf", "3g", 0.7628, 0, 0.5], ["Ni", "1a", 0, 0, 0], ["Te", "2d", "1/3", "2/3", 0.5]], "relaxed_in": "r²SCAN", "starting_structure": "a calculated one from the Alexandria database"}, "values": {"mean_charges_e": {"Hf": 0.91, "Ni": -2.01, "Te": -1.74}, "charges_of_unlike_sites_e": {"Hf1": 0.85, "Hf2": 0.98}, "mean_basin_volumes_Å3": {"Hf": 17.7, "Ni": 19.6, "Te": 28.9}}, "ground_state": {"method": "r²SCAN", "program": "our DFT code", "energy_above_hull_meV_per_atom": 0, "magnetic_order": "none"}, "run_times": {"this_property": ["Our DFT code, r²SCAN single point with Bader charges (9 atoms, 686 k-points): 1.7 min on 4 vCPUs (Intel Xeon)."]}}